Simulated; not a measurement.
{"material": "amorphous BaCaO₂ on GaN", "family": "amorphous insulators on GaN and silicon carbide", "design": {"channel": "GaN", "host": "Ca", "guest": "Ba", "share": 0.5, "nitrogen": 0}, "what": "one cell of amorphous BaCaO₂", "formula": "Ba25Ca25O50", "method": "Quenched from the melt with the learned potential PET-MAD, which also gave the vibrations, and relaxed with its cell in r²SCAN (our DFT code). The gap with vibrations is from one snapshot, so its difference from the gap at rest is noisy. A gap is at Γ. It passes over one filled level for every 20 anions, and up to as many empty ones that are spread over fewer than ten atoms. Our DFT code is version 0.2.0, and VASP is version 6.6.1, in our patched build r10. PET-MAD gives forces in two ways, as the gradient of its energy and by a quicker direct prediction, which needn't agree with it. This cell was quenched with the gradient, and the glasses in the method's own check against measurements with the direct forces. The optical permittivity is from r²SCAN in VASP.", "check_against_measurements": {"summary": "Barriers for holes were compared with 18 photoemission values from three groups, mostly of simple oxides on GaN. A change of insulator within one group's values was 0.63 eV off, against 1.03 eV for predicting no change, but among the metal oxides alone it was hardly better than predicting no change. Barriers for electrons failed the same check (1.6 eV off, no better than no change), and oxynitrides, the interface's own dipole and the other properties are unchecked.", "properties": {"barrier for holes": {"bar": "missed, with an error in a change of 0.63 eV, where 0.5 was allowed and predicting no change gives 1.03", "least_change_taken_as_resolved": "0.65 eV"}}, "failed": {"barrier for electrons": "an error in a change of 1.63 eV, against a bar of 0.50 and 1.60 for predicting no change"}}, "known_limit": "Against 12 measured cases on GaN and SiC, ten of this method's conduction edges were within about 0.8 eV, as often high as low. MgO's was about 3 eV too low, and that of an oxide of Al and Ti 1.5 eV too high. So a change in the barrier for electrons between insulators was no better than predicting none.", "caveats": ["By our own rule, a cell is partly crystallised if its cations' strongest Bragg peak is over half a perfect crystal's. Glassy ones have 0.15 to 0.4 of it, and some lie between.", "The hybrid's gaps of these glasses can miss those of real films by about 2 eV either way. Silica's is 9.9 eV against a measured 8.9 (Afanas'ev and Stesmans, 2000), and MgO's barriers on GaN are 2.3 eV for holes and 0.1 for electrons, against a measured 1.2 and 2.8 (Supardan and colleagues, 2019)."], "quench_ps": 13.8, "partly_crystallised": false, "density_g_cm3": 4.272, "optical_permittivity_zz": 3.509, "gap_ev": {"r2scan": 2.628, "hse06": 3.519, "dielectric_dependent_pbe0": 4.526, "dielectric_dependent_pbe0_with_vibrations": 4.058}, "cations": {"Ba": {"anions_around": 5.0, "median_bond_angstrom": 2.677}, "Ca": {"anions_around": 4.8, "median_bond_angstrom": 2.329}}, "largest_force_left_ev_angstrom": 0.051, "structure_from_learned_potential": {"lattice_angstrom": [[12.638, 0.0, 0.0], [0.0, 12.638, 0.0], [0.0, 0.0, 12.638]], "sites_fractional": [["Ca", 0.8822, 0.637, 0.0889], ["Ca", 0.568, 0.7201, 0.0092], ["O", 0.878, 0.6918, 0.2535], ["O", 0.4176, 0.4384, 0.3967], ["Ba", 0.5699, 0.4891, 0.5101], ["Ca", 0.5831, 0.397, 0.7965], ["O", 0.1836, 0.8352, 0.8214], ["Ba", 0.3926, 0.5115, 0.9077], ["O", 0.0921, 0.7933, 0.5534], ["O", 0.9268, 0.2012, 0.0961], ["Ba", 0.3404, 0.3916, 0.6214], ["O", 0.4319, 0.315, 0.8508], ["Ca", 0.001, 0.7297, 0.3677], ["O", 0.22, 0.5991, 0.8553], ["O", 0.582, 0.0755, 0.7687], ["Ba", 0.9199, 0.998, 0.4579], ["Ba", 0.4626, 0.9117, 0.739], ["Ba", 0.5071, 0.5672, 0.2497], ["O", 0.3941, 0.9335, 0.3231], ["Ba", 0.3565, 0.0353, 0.159], ["O", 0.9187, 0.7984, 0.7944], ["O", 0.2928, 0.2015, 0.082], ["Ca", 0.6943, 0.4673, 0.0207], ["Ba", 0.2559, 0.0893, 0.6799], ["O", 0.2121, 0.4163, 0.2575], ["O", 0.3474, 0.9321, 0.5692], ["Ca", 0.085, 0.8204, 0.1541], ["O", 0.1197, 0.0822, 0.8473], ["O", 0.0249, 0.921, 0.2983], ["Ca", 0.9434, 0.7213, 0.6174], ["Ca", 0.9301, 0.344, 0.9787], ["O", 0.9095, 0.6094, 0.478], ["Ba", 0.2398, 0.2477, 0.9032], ["O", 0.9921, 0.5775, 0.7126], ["O", 0.8601, 0.4989, 0.9805], ["O", 0.7538, 0.751, 0.0218], ["Ca", 0.3026, 0.747, 0.9439], ["O", 0.4616, 0.7562, 0.8676], ["O", 0.1066, 0.3732, 0.9993], ["Ca", 0.1547, 0.9483, 0.9547], ["Ba", 0.093, 0.437, 0.7973], ["Ba", 0.036, 0.9392, 0.7103], ["Ba", 0.3897, 0.2961, 0.2632], ["O", 0.1771, 0.2862, 0.6909], ["O", 0.8399, 0.8507, 0.5506], ["O", 0.0972, 0.0795, 0.554], ["Ca", 0.2656, 0.5513, 0.3745], ["O", 0.21, 0.533, 0.5433], ["Ba", 0.6134, 0.9965, 0.2779], ["Ca", 0.7644, 0.1889, 0.7897], ["O", 0.715, 0.5949, 0.6631], ["O", 0.9266, 0.2669, 0.8205], ["Ca", 0.3597, 0.7738, 0.208], ["Ca", 0.9403, 0.0397, 0.1903], ["O", 0.8288, 0.0276, 0.8713], ["O", 0.2546, 0.8681, 0.0798], ["Ca", 0.7951, 0.5502, 0.3443], ["Ba", 0.8186, 0.4276, 0.6164], ["Ba", 0.8094, 0.628, 0.8369], ["O", 0.8429, 0.1166, 0.6295], ["O", 0.7988, 0.0882, 0.2895], ["Ca", 0.4013, 0.0709, 0.4468], ["Ba", 0.4909, 0.8102, 0.4477], ["O", 0.1519, 0.6947, 0.2686], ["O", 0.6501, 0.6598, 0.3875], ["Ca", 0.7222, 0.7199, 0.537], ["O", 0.3723, 0.6328, 0.0798], ["Ba", 0.7496, 0.2089, 0.467], ["Ca", 0.544, 0.1731, 0.6272], ["O", 0.6833, 0.2986, 0.9489], ["Ca", 0.04, 0.507, 0.5422], ["O", 0.5866, 0.7986, 0.6377], ["O", 0.6595, 0.3048, 0.6663], ["Ca", 0.0014, 0.2093, 0.6653], ["Ca", 0.7077, 0.7295, 0.2152], ["O", 0.5441, 0.7883, 0.177], ["O", 0.0018, 0.963, 0.0433], ["Ba", 0.1269, 0.2626, 0.1721], ["O", 0.9891, 0.3385, 0.5421], ["Ba", 0.7445, 0.9466, 0.7053], ["O", 0.5613, 0.1409, 0.1621], ["O", 0.2776, 0.149, 0.3313], ["O", 0.6997, 0.5497, 0.176], ["O", 0.5795, 0.0929, 0.4626], ["O", 0.3773, 0.1982, 0.5713], ["Ba", 0.171, 0.5569, 0.1102], ["Ba", 0.1994, 0.9137, 0.4172], ["Ca", 0.5625, 0.6551, 0.7472], ["Ba", 0.5327, 0.1705, 0.9505], ["O", 0.7304, 0.4024, 0.4256], ["Ba", 0.2471, 0.7031, 0.6469], ["Ca", 0.8719, 0.8722, 0.9549], ["O", 0.4723, 0.5146, 0.704], ["O", 0.6035, 0.5591, 0.9043], ["Ca", 0.9632, 0.1144, 0.9351], ["Ca", 0.067, 0.6986, 0.8536], ["Ba", 0.1665, 0.2553, 0.4689], ["O", 0.3833, 0.6812, 0.361], ["Ba", 0.7395, 0.2392, 0.1671], ["O", 0.0289, 0.7112, 0.0223]]}, "structure_after_r2scan": {"lattice_angstrom": [[13.055, -0.044, -0.014], [-0.044, 12.632, -0.675], [-0.014, -0.675, 12.375]], "sites_fractional": [["Ca", 0.9071, 0.6567, 0.1213], ["Ca", 0.5628, 0.727, 0.0068], ["O", 0.838, 0.6885, 0.2838], ["O", 0.4364, 0.438, 0.3877], ["Ba", 0.5825, 0.471, 0.5051], ["Ca", 0.5832, 0.3949, 0.7903], ["O", 0.1897, 0.841, 0.8218], ["Ba", 0.3958, 0.5245, 0.8908], ["O", 0.0879, 0.7179, 0.5544], ["O", 0.9485, 0.2342, 0.1129], ["Ba", 0.358, 0.358, 0.6145], ["O", 0.4343, 0.3229, 0.8578], ["Ca", 0.9659, 0.7082, 0.3944], ["O", 0.2177, 0.6088, 0.8621], ["O", 0.6047, 0.0731, 0.7737], ["Ba", 0.9259, 0.9934, 0.4484], ["Ba", 0.4676, 0.9136, 0.7424], ["Ba", 0.4847, 0.5684, 0.2368], ["O", 0.3578, 0.9401, 0.331], ["Ba", 0.2301, 0.041, 0.2234], ["O", 0.9128, 0.8044, 0.795], ["O", 0.2405, 0.1443, 0.0535], ["Ca", 0.6991, 0.4741, 0.0137], ["Ba", 0.248, 0.0575, 0.6602], ["O", 0.2699, 0.4439, 0.2127], ["O", 0.3312, 0.8589, 0.5848], ["Ca", 0.0744, 0.8427, 0.1436], ["O", 0.1083, 0.081, 0.825], ["O", 0.0507, 0.9804, 0.2852], ["Ca", 0.9132, 0.6956, 0.6339], ["Ca", 0.949, 0.3641, 0.9975], ["O", 0.9003, 0.5707, 0.4758], ["Ba", 0.2458, 0.2502, 0.8929], ["O", 0.9886, 0.5745, 0.7276], ["O", 0.8652, 0.511, 0.0142], ["O", 0.7525, 0.7536, 0.0422], ["Ca", 0.3052, 0.7624, 0.937], ["O", 0.4676, 0.7646, 0.8605], ["O", 0.1217, 0.3904, 0.9999], ["Ca", 0.1692, 0.9834, 0.9576], ["Ba", 0.0924, 0.4301, 0.7868], ["Ba", 0.0421, 0.9143, 0.7], ["Ba", 0.4126, 0.2937, 0.2358], ["O", 0.1929, 0.2681, 0.6884], ["O", 0.8667, 0.83, 0.5337], ["O", 0.0845, 0.0629, 0.5571], ["Ca", 0.289, 0.5231, 0.382], ["O", 0.2152, 0.4757, 0.5327], ["Ba", 0.62, 0.0087, 0.2419], ["Ca", 0.7744, 0.1912, 0.807], ["O", 0.7382, 0.6221, 0.6619], ["O", 0.9342, 0.267, 0.8398], ["Ca", 0.3742, 0.8011, 0.195], ["Ca", 0.9446, 0.076, 0.1882], ["O", 0.83, 0.0382, 0.8894], ["O", 0.2415, 0.8628, 0.0851], ["Ca", 0.7709, 0.5367, 0.3379], ["Ba", 0.8264, 0.4322, 0.6024], ["Ba", 0.8169, 0.6328, 0.8651], ["O", 0.8441, 0.1105, 0.635], ["O", 0.8001, 0.0949, 0.2844], ["Ca", 0.4108, 0.0916, 0.4247], ["Ba", 0.4818, 0.8175, 0.4455], ["O", 0.0771, 0.7029, 0.2473], ["O", 0.6245, 0.647, 0.3937], ["Ca", 0.7165, 0.7289, 0.5268], ["O", 0.3913, 0.6582, 0.0623], ["Ba", 0.7442, 0.192, 0.4729], ["Ca", 0.5598, 0.1496, 0.6291], ["O", 0.6792, 0.3123, 0.92], ["Ca", 0.0531, 0.5235, 0.5499], ["O", 0.5906, 0.8067, 0.6326], ["O", 0.6437, 0.3082, 0.6372], ["Ca", 0.0025, 0.1907, 0.6843], ["Ca", 0.6902, 0.7138, 0.2154], ["O", 0.5464, 0.8041, 0.1907], ["O", 0.013, 0.983, 0.0409], ["Ba", 0.1416, 0.2955, 0.1658], ["O", 0.9976, 0.3473, 0.5851], ["Ba", 0.7603, 0.9425, 0.7146], ["O", 0.5754, 0.1787, 0.1624], ["O", 0.2982, 0.1992, 0.3487], ["O", 0.6677, 0.5227, 0.1826], ["O", 0.5813, 0.0721, 0.4468], ["O", 0.3957, 0.154, 0.5958], ["Ba", 0.1921, 0.5823, 0.105], ["Ba", 0.2019, 0.8249, 0.4103], ["Ca", 0.5763, 0.6586, 0.7397], ["Ba", 0.5425, 0.1825, 0.9505], ["O", 0.7386, 0.373, 0.395], ["Ba", 0.2587, 0.691, 0.6581], ["Ca", 0.8797, 0.8795, 0.9661], ["O", 0.4786, 0.5137, 0.6926], ["O", 0.6118, 0.5689, 0.8971], ["Ca", 0.9719, 0.1232, 0.9403], ["Ca", 0.0687, 0.7087, 0.8523], ["Ba", 0.1439, 0.2521, 0.4871], ["O", 0.3419, 0.6918, 0.3413], ["Ba", 0.7459, 0.2741, 0.1966], ["O", 0.9949, 0.7422, 0.0085]]}, "run_times": ["r²SCAN and HSE06 on the channel's crystal in our DFT code (4 atoms): 11 s on 16 vCPUs (Intel Xeon).", "melt and quench of the insulator on the channel with PET-MAD, 10 runs (281 atoms): 590 to 2,289 s each on 16 vCPUs (AMD EPYC, Intel Xeon).", "r²SCAN relaxation of the stack in our DFT code, 10 runs (371 atoms): 544 to 1,800 s each on 16 vCPUs (AMD EPYC, Intel Xeon).", "melt, quench and vibrations of the glass with PET-MAD, on its energy's gradient, 6 runs (100 atoms): 3,034 to 3,297 s each on 4 vCPUs (AMD EPYC).", "r²SCAN relaxation of the glass in our DFT code, 6 runs (100 atoms): 319 to 1,118 s each on 16 vCPUs (AMD EPYC, Intel Xeon).", "levels of the glass in our DFT code, once with HSE06 and twice with dielectric-dependent PBE0, 6 runs (100 atoms): 306 to 804 s each on 16 vCPUs (AMD EPYC, Intel Xeon)."]}